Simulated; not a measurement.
{"material": "amorphous Ta₀.₇Al₀.₃O₂.₂ on 4H-SiC", "family": "amorphous insulators on GaN and silicon carbide", "design": {"channel": "4H-SiC", "host": "Ta", "guest": "Al", "share": 0.3, "nitrogen": 0}, "what": "one periodic stack of amorphous Ta₀.₇Al₀.₃O₂.₂ and 4H-SiC(0001), with two interfaces", "formula": "Al9Ta21C120H24O78Si120", "method": "Quenched from the melt with the learned potential PET-MAD, and partly relaxed in r²SCAN with the channel's inner planes held. The barriers use this stack's line-up, HSE06 edges for the channel, and dielectric-dependent PBE0 edges for the vibrating glass. The channel is two mirrored halves, whose backs are capped with hydrogen and face each other across a gap.", "check_against_measurements": {"summary": "Barriers for holes were compared with 18 photoemission values from three groups, mostly of simple oxides on GaN. A change of insulator within one group's values was 0.63 eV off, against 1.03 eV for predicting no change, but among the metal oxides alone it was hardly better than predicting no change. Barriers for electrons failed the same check (1.6 eV off, no better than no change), and oxynitrides, the interface's own dipole and the other properties are unchecked.", "properties": {"barrier for holes": {"bar": "missed, with an error in a change of 0.63 eV, where 0.5 was allowed and predicting no change gives 1.03", "least_change_taken_as_resolved": "0.65 eV"}}, "failed": {"barrier for electrons": "an error in a change of 1.63 eV, against a bar of 0.50 and 1.60 for predicting no change"}}, "known_limit": "Against 12 measured cases on GaN and SiC, ten of this method's conduction edges were within about 0.8 eV, as often high as low. MgO's was about 3 eV too low, and that of an oxide of Al and Ti 1.5 eV too high. So a change in the barrier for electrons between insulators was no better than predicting none.", "caveats": ["By our own rule, a cell is partly crystallised if its cations' strongest Bragg peak is over half a perfect crystal's. Glassy ones have 0.15 to 0.4 of it, and some lie between.", "The hybrid's gaps of these glasses can miss those of real films by about 2 eV either way. Silica's is 9.9 eV against a measured 8.9 (Afanas'ev and Stesmans, 2000), and MgO's barriers on GaN are 2.3 eV for holes and 0.1 for electrons, against a measured 1.2 and 2.8 (Supardan and colleagues, 2019)."], "quench_ps": 13.8, "partly_crystallised": false, "strongest_bragg_peak_of_the_cations": 0.404, "barriers_ev": {"electrons": 0.417, "holes": 2.534}, "r2scan_gap_at_one_k_point_ev": 2.316, "largest_force_left_ev_angstrom": 0.291, "structure_from_learned_potential": {"lattice_angstrom": [[9.228, 5.328, 0.0], [-9.228, 5.328, 0.0], [0.0, 0.0, 45.243]], "sites_fractional": [["Si", 0.0003, 0.5011, 0.6049], ["Si", 0.171, 0.8386, 0.6065], ["Si", 0.0007, 0.0012, 0.6065], ["Si", 0.167, 0.338, 0.6055], ["Si", 0.3347, 0.669, 0.6058], ["Si", 0.3324, 0.1681, 0.6052], ["Si", 0.5051, 0.4991, 0.6072], ["Si", 0.671, 0.8326, 0.6063], ["Si", 0.5011, 0.0007, 0.6046], ["Si", 0.664, 0.3309, 0.6056], ["Si", 0.8333, 0.6667, 0.6062], ["Si", 0.8328, 0.172, 0.6078], ["C", 0.1685, 0.6701, 0.5921], ["C", 0.3351, 0.0028, 0.5913], ["C", 0.1654, 0.1687, 0.5923], ["C", 0.3375, 0.5029, 0.5929], ["C", 0.5028, 0.8332, 0.5924], ["C", 0.499, 0.3325, 0.5916], ["C", 0.6677, 0.6662, 0.5916], ["C", 0.8351, 0.0036, 0.5933], ["C", 0.6667, 0.1667, 0.5917], ["C", 0.8324, 0.4998, 0.5921], ["C", 0.0017, 0.8348, 0.5927], ["C", 0.9998, 0.3344, 0.5915], ["Si", 0.167, 0.6674, 0.5502], ["Si", 0.3336, 0.0006, 0.5499], ["Si", 0.1659, 0.1669, 0.5503], ["Si", 0.3345, 0.5008, 0.5506], ["Si", 0.5005, 0.8329, 0.5503], ["Si", 0.4998, 0.3332, 0.5501], ["Si", 0.6665, 0.6663, 0.5503], ["Si", 0.8338, 0.001, 0.5508], ["Si", 0.6668, 0.1668, 0.5502], ["Si", 0.833, 0.5, 0.5503], ["Si", 0.0002, 0.8335, 0.5505], ["Si", 0.9996, 0.333, 0.5501], ["C", 0.1667, 0.5, 0.5363], ["C", 0.3333, 0.8333, 0.5363], ["C", 0.1667, 1.0, 0.5363], ["C", 0.3333, 0.3333, 0.5363], ["C", 0.5, 0.6667, 0.5363], ["C", 0.5, 0.1667, 0.5363], ["C", 0.6667, 0.5, 0.5363], ["C", 0.8333, 0.8333, 0.5363], ["C", 0.6667, 1.0, 0.5363], ["C", 0.8333, 0.3333, 0.5363], ["C", 0.0, 0.6667, 0.5363], ["C", 0.0, 0.1667, 0.5363], ["Si", 0.1667, 0.5, 0.4944], ["Si", 0.3333, 0.8333, 0.4944], ["Si", 0.1667, 1.0, 0.4944], ["Si", 0.3333, 0.3333, 0.4944], ["Si", 0.5, 0.6667, 0.4944], ["Si", 0.5, 0.1667, 0.4944], ["Si", 0.6667, 0.5, 0.4944], ["Si", 0.8333, 0.8333, 0.4944], ["Si", 0.6667, 1.0, 0.4944], ["Si", 0.8333, 0.3333, 0.4944], ["Si", 0.0, 0.6667, 0.4944], ["Si", 0.0, 0.1667, 0.4944], ["C", 0.1667, 0.6667, 0.4805], ["C", 0.3333, 0.0, 0.4805], ["C", 0.1667, 0.1667, 0.4805], ["C", 0.3333, 0.5, 0.4805], ["C", 0.5, 0.8333, 0.4805], ["C", 0.5, 0.3333, 0.4805], ["C", 0.6667, 0.6667, 0.4805], ["C", 0.8333, 0.0, 0.4805], ["C", 0.6667, 0.1667, 0.4805], ["C", 0.8333, 0.5, 0.4805], ["C", 0.0, 0.8333, 0.4805], ["C", 0.0, 0.3333, 0.4805], ["Si", 0.1667, 0.6667, 0.4387], ["Si", 0.3333, 0.0, 0.4387], ["Si", 0.1667, 0.1667, 0.4387], ["Si", 0.3333, 0.5, 0.4387], ["Si", 0.5, 0.8333, 0.4387], ["Si", 0.5, 0.3333, 0.4387], ["Si", 0.6667, 0.6667, 0.4387], ["Si", 0.8333, 0.0, 0.4387], ["Si", 0.6667, 0.1667, 0.4387], ["Si", 0.8333, 0.5, 0.4387], ["Si", 0.0, 0.8333, 0.4387], ["Si", 0.0, 0.3333, 0.4387], ["C", 1.0, 0.5, 0.425], ["C", 0.1667, 0.8333, 0.425], ["C", 0.0, 0.0, 0.425], ["C", 0.1667, 0.3333, 0.425], ["C", 0.3333, 0.6667, 0.425], ["C", 0.3333, 0.1667, 0.425], ["C", 0.5, 0.5, 0.425], ["C", 0.6667, 0.8333, 0.425], ["C", 0.5, 1.0, 0.425], ["C", 0.6667, 0.3333, 0.425], ["C", 0.8333, 0.6667, 0.425], ["C", 0.8333, 0.1667, 0.425], ["Si", 1.0, 0.5, 0.3831], ["Si", 0.1667, 0.8333, 0.3831], ["Si", 0.0, 0.0, 0.3831], ["Si", 0.1667, 0.3333, 0.3831], ["Si", 0.3333, 0.6667, 0.3831], ["Si", 0.3333, 0.1667, 0.3831], ["Si", 0.5, 0.5, 0.3831], ["Si", 0.6667, 0.8333, 0.3831], ["Si", 0.5, 1.0, 0.3831], ["Si", 0.6667, 0.3333, 0.3831], ["Si", 0.8333, 0.6667, 0.3831], ["Si", 0.8333, 0.1667, 0.3831], ["C", 0.1667, 0.6667, 0.3692], ["C", 0.3333, 0.0, 0.3692], ["C", 0.1667, 0.1667, 0.3692], ["C", 0.3333, 0.5, 0.3692], ["C", 0.5, 0.8333, 0.3692], ["C", 0.5, 0.3333, 0.3692], ["C", 0.6667, 0.6667, 0.3692], ["C", 0.8333, 0.0, 0.3692], ["C", 0.6667, 0.1667, 0.3692], ["C", 0.8333, 0.5, 0.3692], ["C", 0.0, 0.8333, 0.3692], ["C", 0.0, 0.3333, 0.3692], ["H", 0.1667, 0.6667, 0.3455], ["H", 0.3333, 0.0, 0.3455], ["H", 0.1667, 0.1667, 0.3455], ["H", 0.3333, 0.5, 0.3455], ["H", 0.5, 0.8333, 0.3455], ["H", 0.5, 0.3333, 0.3455], ["H", 0.6667, 0.6667, 0.3455], ["H", 0.8333, 0.0, 0.3455], ["H", 0.6667, 0.1667, 0.3455], ["H", 0.8333, 0.5, 0.3455], ["H", 0.0, 0.8333, 0.3455], ["H", 0.0, 0.3333, 0.3455], ["Si", 0.0006, 0.505, 0.0015], ["Si", 0.1642, 0.8306, 0.9991], ["Si", 0.0013, 0.999, 0.0005], ["Si", 0.1647, 0.3356, 0.9981], ["Si", 0.3369, 0.6695, 0.0005], ["Si", 0.3332, 0.1667, 0.0006], ["Si", 0.5017, 0.5048, 0.9992], ["Si", 0.667, 0.8383, 1.0], ["Si", 0.5009, 0.0028, 0.0004], ["Si", 0.6632, 0.3365, 0.9986], ["Si", 0.8312, 0.6671, 0.001], ["Si", 0.8327, 0.1683, 0.0001], ["C", 0.1699, 0.6695, 0.0142], ["C", 0.3311, 0.9986, 0.0137], ["C", 0.1669, 0.1691, 0.0132], ["C", 0.3332, 0.5002, 0.0132], ["C", 0.5013, 0.8371, 0.0144], ["C", 0.4987, 0.3359, 0.0133], ["C", 0.6659, 0.6705, 0.0141], ["C", 0.8351, 0.0019, 0.0137], ["C", 0.6666, 0.1714, 0.0136], ["C", 0.8297, 0.4991, 0.0141], ["C", 0.9998, 0.832, 0.0142], ["C", 0.9996, 0.3354, 0.0133], ["Si", 0.1677, 0.6677, 0.0558], ["Si", 0.3326, 0.9992, 0.0555], ["Si", 0.1669, 0.1675, 0.0553], ["Si", 0.3332, 0.4996, 0.0552], ["Si", 0.5002, 0.834, 0.0558], ["Si", 0.4999, 0.334, 0.0554], ["Si", 0.6663, 0.6675, 0.0556], ["Si", 0.8335, 0.0, 0.0555], ["Si", 0.6668, 0.1681, 0.0554], ["Si", 0.832, 0.4991, 0.0557], ["Si", 0.0001, 0.833, 0.0557], ["Si", 0.0001, 0.3336, 0.0554], ["C", 0.1667, 0.5, 0.0694], ["C", 0.3333, 0.8333, 0.0694], ["C", 0.1667, 1.0, 0.0694], ["C", 0.3333, 0.3333, 0.0694], ["C", 0.5, 0.6667, 0.0694], ["C", 0.5, 0.1667, 0.0694], ["C", 0.6667, 0.5, 0.0694], ["C", 0.8333, 0.8333, 0.0694], ["C", 0.6667, 1.0, 0.0694], ["C", 0.8333, 0.3333, 0.0694], ["C", 0.0, 0.6667, 0.0694], ["C", 0.0, 0.1667, 0.0694], ["Si", 0.1667, 0.5, 0.1113], ["Si", 0.3333, 0.8333, 0.1113], ["Si", 0.1667, 1.0, 0.1113], ["Si", 0.3333, 0.3333, 0.1113], ["Si", 0.5, 0.6667, 0.1113], ["Si", 0.5, 0.1667, 0.1113], ["Si", 0.6667, 0.5, 0.1113], ["Si", 0.8333, 0.8333, 0.1113], ["Si", 0.6667, 1.0, 0.1113], ["Si", 0.8333, 0.3333, 0.1113], ["Si", 0.0, 0.6667, 0.1113], ["Si", 0.0, 0.1667, 0.1113], ["C", 0.1667, 0.6667, 0.1252], ["C", 0.3333, 0.0, 0.1252], ["C", 0.1667, 0.1667, 0.1252], ["C", 0.3333, 0.5, 0.1252], ["C", 0.5, 0.8333, 0.1252], ["C", 0.5, 0.3333, 0.1252], ["C", 0.6667, 0.6667, 0.1252], ["C", 0.8333, 0.0, 0.1252], ["C", 0.6667, 0.1667, 0.1252], ["C", 0.8333, 0.5, 0.1252], ["C", 0.0, 0.8333, 0.1252], ["C", 0.0, 0.3333, 0.1252], ["Si", 0.1667, 0.6667, 0.167], ["Si", 0.3333, 0.0, 0.167], ["Si", 0.1667, 0.1667, 0.167], ["Si", 0.3333, 0.5, 0.167], ["Si", 0.5, 0.8333, 0.167], ["Si", 0.5, 0.3333, 0.167], ["Si", 0.6667, 0.6667, 0.167], ["Si", 0.8333, 0.0, 0.167], ["Si", 0.6667, 0.1667, 0.167], ["Si", 0.8333, 0.5, 0.167], ["Si", 0.0, 0.8333, 0.167], ["Si", 0.0, 0.3333, 0.167], ["C", 1.0, 0.5, 0.1807], ["C", 0.1667, 0.8333, 0.1807], ["C", 0.0, 0.0, 0.1807], ["C", 0.1667, 0.3333, 0.1807], ["C", 0.3333, 0.6667, 0.1807], ["C", 0.3333, 0.1667, 0.1807], ["C", 0.5, 0.5, 0.1807], ["C", 0.6667, 0.8333, 0.1807], ["C", 0.5, 1.0, 0.1807], ["C", 0.6667, 0.3333, 0.1807], ["C", 0.8333, 0.6667, 0.1807], ["C", 0.8333, 0.1667, 0.1807], ["Si", 1.0, 0.5, 0.2226], ["Si", 0.1667, 0.8333, 0.2226], ["Si", 0.0, 0.0, 0.2226], ["Si", 0.1667, 0.3333, 0.2226], ["Si", 0.3333, 0.6667, 0.2226], ["Si", 0.3333, 0.1667, 0.2226], ["Si", 0.5, 0.5, 0.2226], ["Si", 0.6667, 0.8333, 0.2226], ["Si", 0.5, 1.0, 0.2226], ["Si", 0.6667, 0.3333, 0.2226], ["Si", 0.8333, 0.6667, 0.2226], ["Si", 0.8333, 0.1667, 0.2226], ["C", 0.1667, 0.6667, 0.2365], ["C", 0.3333, 0.0, 0.2365], ["C", 0.1667, 0.1667, 0.2365], ["C", 0.3333, 0.5, 0.2365], ["C", 0.5, 0.8333, 0.2365], ["C", 0.5, 0.3333, 0.2365], ["C", 0.6667, 0.6667, 0.2365], ["C", 0.8333, 0.0, 0.2365], ["C", 0.6667, 0.1667, 0.2365], ["C", 0.8333, 0.5, 0.2365], ["C", 0.0, 0.8333, 0.2365], ["C", 0.0, 0.3333, 0.2365], ["H", 0.1667, 0.6667, 0.2602], ["H", 0.3333, 0.0, 0.2602], ["H", 0.1667, 0.1667, 0.2602], ["H", 0.3333, 0.5, 0.2602], ["H", 0.5, 0.8333, 0.2602], ["H", 0.5, 0.3333, 0.2602], ["H", 0.6667, 0.6667, 0.2602], ["H", 0.8333, 0.0, 0.2602], ["H", 0.6667, 0.1667, 0.2602], ["H", 0.8333, 0.5, 0.2602], ["H", 0.0, 0.8333, 0.2602], ["H", 0.0, 0.3333, 0.2602], ["O", 0.0188, 0.7957, 0.8398], ["O", 0.0069, 0.5341, 0.9666], ["Ta", 0.4273, 0.66, 0.833], ["Ta", 0.4978, 0.6884, 0.9353], ["Al", 0.9762, 0.4943, 0.7633], ["Al", 0.4999, 0.1432, 0.7103], ["O", 0.0183, 0.9929, 0.9647], ["Al", 0.4402, 0.9696, 0.828], ["O", 0.2335, 0.7637, 0.7401], ["O", 0.5225, 0.8605, 0.8353], ["O", 0.4378, 0.3588, 0.8308], ["Ta", 0.1782, 0.046, 0.6714], ["O", 0.6376, 0.1631, 0.9185], ["O", 0.8418, 0.0826, 0.9058], ["O", 0.0889, 0.8651, 0.9086], ["O", 0.8267, 0.1876, 0.6431], ["O", 0.7923, 0.9435, 0.6958], ["O", 0.9383, 0.5855, 0.7348], ["O", 0.6684, 0.1539, 0.6972], ["O", 0.0618, 0.4695, 0.919], ["Ta", 0.1434, 0.4834, 0.6682], ["O", 0.5207, 0.5239, 0.9628], ["O", 0.6754, 0.3634, 0.847], ["O", 0.3266, 0.0016, 0.6896], ["O", 0.8514, 0.205, 0.8452], ["O", 0.0885, 0.4338, 0.7484], ["O", 0.0143, 0.8519, 0.6884], ["O", 0.8699, 0.5744, 0.9149], ["O", 0.3119, 0.9193, 0.8562], ["O", 0.3098, 0.1613, 0.6414], ["Al", 0.3597, 0.8993, 0.7626], ["O", 0.6618, 0.6776, 0.9191], ["O", 0.5997, 0.4272, 0.776], ["Al", 0.2667, 0.8993, 0.8931], ["O", 0.8183, 0.6514, 0.9654], ["O", 0.8056, 0.4468, 0.6844], ["Al", 0.9306, 0.147, 0.8718], ["O", 0.455, 0.0633, 0.7446], ["O", 0.5225, 0.4873, 0.6427], ["O", 0.6898, 0.8287, 0.6421], ["O", 0.1668, 0.1763, 0.9192], ["O", 0.2963, 0.8882, 0.8007], ["O", 0.3518, 0.0519, 0.9169], ["Ta", 0.3584, 0.8487, 0.6687], ["O", 0.3403, 0.1533, 0.964], ["Ta", 0.6441, 0.4568, 0.6729], ["O", 0.056, 0.6445, 0.788], ["O", 0.5142, 0.3066, 0.6973], ["O", 0.5129, 0.0196, 0.9644], ["O", 0.7266, 0.654, 0.8428], ["O", 0.1944, 0.8619, 0.6424], ["O", 0.9908, 0.3404, 0.6907], ["O", 0.8222, 0.1548, 0.9644], ["O", 0.2953, 0.1731, 0.7845], ["O", 0.3497, 0.5196, 0.9154], ["Ta", 0.0827, 0.745, 0.7172], ["O", 0.4445, 0.5731, 0.7989], ["O", 0.8262, 0.6685, 0.6422], ["Ta", 0.8722, 0.8459, 0.8303], ["O", 0.6565, 0.8469, 0.9637], ["O", 0.542, 0.8565, 0.915], ["Ta", 0.1618, 0.3662, 0.9186], ["O", 0.0955, 0.2979, 0.8804], ["Ta", 0.1656, 0.3424, 0.7269], ["Ta", 0.6581, 0.9792, 0.7858], ["O", 0.8535, 0.3588, 0.7872], ["Al", 0.675, 0.9984, 0.7103], ["Ta", 0.4282, 0.3865, 0.7868], ["O", 0.2337, 0.7361, 0.9087], ["O", 0.729, 0.0378, 0.7483], ["Ta", 0.5808, 0.469, 0.8583], ["O", 0.0049, 0.9928, 0.6438], ["O", 0.4815, 0.8379, 0.774], ["Ta", 0.1186, 0.0501, 0.7669], ["O", 0.1129, 0.9156, 0.7409], ["O", 0.6037, 0.0995, 0.8089], ["O", 0.9724, 0.5221, 0.8399], ["O", 0.7471, 0.8851, 0.8044], ["O", 0.1687, 0.6803, 0.6859], ["O", 0.7001, 0.644, 0.6918], ["O", 0.6376, 0.3382, 0.9612], ["Ta", 0.1265, 0.7163, 0.8241], ["O", 0.3244, 0.3867, 0.7501], ["Ta", 0.8227, 0.3455, 0.8279], ["Ta", 0.8162, 0.8166, 0.6714], ["O", 0.174, 0.1752, 0.6968], ["Ta", 0.1632, 0.0208, 0.9361], ["Ta", 0.6927, 0.5314, 0.9334], ["O", 0.1578, 0.3382, 0.9623], ["Ta", 0.6973, 0.0406, 0.9324], ["O", 0.6569, 0.3239, 0.6415], ["O", 0.3576, 0.6747, 0.9646], ["O", 0.325, 0.6756, 0.6431], ["O", 0.9165, 0.9854, 0.8575], ["O", 0.4733, 0.5802, 0.8641], ["O", 0.0097, 0.4991, 0.6407], ["Al", 0.8082, 0.2875, 0.6728], ["O", 0.1531, 0.8242, 0.9623], ["O", 0.4929, 0.8711, 0.697], ["O", 0.5731, 0.4155, 0.8992], ["O", 0.2739, 0.4858, 0.6973], ["Al", 0.4985, 0.1542, 0.9422], ["O", 0.1701, 0.3602, 0.6415], ["O", 0.0025, 0.941, 0.7971], ["Ta", 0.0612, 0.6441, 0.9308], ["O", 0.0445, 0.1549, 0.7494], ["O", 0.4899, 0.9808, 0.6408], ["O", 0.2421, 0.6284, 0.8365]]}, "structure_after_r2scan": {"lattice_angstrom": [[9.228, 5.328, 0.0], [-9.228, 5.328, 0.0], [0.0, 0.0, 45.243]], "sites_fractional": [["Si", 0.9994, 0.4982, 0.6047], ["Si", 0.169, 0.8344, 0.6061], ["Si", 0.9985, 0.997, 0.6062], ["Si", 0.1639, 0.3339, 0.6056], ["Si", 0.3333, 0.6651, 0.6056], ["Si", 0.3304, 0.1639, 0.605], ["Si", 0.5025, 0.4956, 0.6067], ["Si", 0.6697, 0.8295, 0.6063], ["Si", 0.4989, 0.9968, 0.6046], ["Si", 0.6628, 0.3276, 0.6057], ["Si", 0.8314, 0.6633, 0.6061], ["Si", 0.8298, 0.1679, 0.6074], ["C", 0.1675, 0.6671, 0.5919], ["C", 0.3335, 0.9994, 0.5913], ["C", 0.1636, 0.1655, 0.5925], ["C", 0.3352, 0.4989, 0.593], ["C", 0.5018, 0.8303, 0.5924], ["C", 0.4977, 0.3292, 0.5918], ["C", 0.666, 0.6633, 0.5917], ["C", 0.8336, 0.0006, 0.5933], ["C", 0.664, 0.1635, 0.5916], ["C", 0.831, 0.4969, 0.5924], ["C", 0.9999, 0.8313, 0.5926], ["C", 0.9977, 0.331, 0.5914], ["Si", 0.1668, 0.667, 0.5502], ["Si", 0.3335, 0.0001, 0.5499], ["Si", 0.1655, 0.1663, 0.5503], ["Si", 0.334, 0.5001, 0.5505], ["Si", 0.5005, 0.8324, 0.5503], ["Si", 0.4996, 0.3325, 0.5502], ["Si", 0.6663, 0.6659, 0.5503], ["Si", 0.8337, 0.0005, 0.5508], ["Si", 0.6662, 0.1662, 0.5501], ["Si", 0.8326, 0.4994, 0.5504], ["Si", 0.9999, 0.8328, 0.5504], ["Si", 0.9992, 0.3324, 0.5501], ["C", 0.1667, 0.5, 0.5363], ["C", 0.3333, 0.8333, 0.5363], ["C", 0.1667, 1.0, 0.5363], ["C", 0.3333, 0.3333, 0.5363], ["C", 0.5, 0.6667, 0.5363], ["C", 0.5, 0.1667, 0.5363], ["C", 0.6667, 0.5, 0.5363], ["C", 0.8333, 0.8333, 0.5363], ["C", 0.6667, 1.0, 0.5363], ["C", 0.8333, 0.3333, 0.5363], ["C", 0.0, 0.6667, 0.5363], ["C", 0.0, 0.1667, 0.5363], ["Si", 0.1667, 0.5, 0.4944], ["Si", 0.3333, 0.8333, 0.4944], ["Si", 0.1667, 1.0, 0.4944], ["Si", 0.3333, 0.3333, 0.4944], ["Si", 0.5, 0.6667, 0.4944], ["Si", 0.5, 0.1667, 0.4944], ["Si", 0.6667, 0.5, 0.4944], ["Si", 0.8333, 0.8333, 0.4944], ["Si", 0.6667, 1.0, 0.4944], ["Si", 0.8333, 0.3333, 0.4944], ["Si", 0.0, 0.6667, 0.4944], ["Si", 0.0, 0.1667, 0.4944], ["C", 0.1667, 0.6667, 0.4805], ["C", 0.3333, 0.0, 0.4805], ["C", 0.1667, 0.1667, 0.4805], ["C", 0.3333, 0.5, 0.4805], ["C", 0.5, 0.8333, 0.4805], ["C", 0.5, 0.3333, 0.4805], ["C", 0.6667, 0.6667, 0.4805], ["C", 0.8333, 0.0, 0.4805], ["C", 0.6667, 0.1667, 0.4805], ["C", 0.8333, 0.5, 0.4805], ["C", 0.0, 0.8333, 0.4805], ["C", 0.0, 0.3333, 0.4805], ["Si", 0.1667, 0.6667, 0.4387], ["Si", 0.3333, 0.0, 0.4387], ["Si", 0.1667, 0.1667, 0.4387], ["Si", 0.3333, 0.5, 0.4387], ["Si", 0.5, 0.8333, 0.4387], ["Si", 0.5, 0.3333, 0.4387], ["Si", 0.6667, 0.6667, 0.4387], ["Si", 0.8333, 0.0, 0.4387], ["Si", 0.6667, 0.1667, 0.4387], ["Si", 0.8333, 0.5, 0.4387], ["Si", 0.0, 0.8333, 0.4387], ["Si", 0.0, 0.3333, 0.4387], ["C", 1.0, 0.5, 0.425], ["C", 0.1667, 0.8333, 0.425], ["C", 0.0, 0.0, 0.425], ["C", 0.1667, 0.3333, 0.425], ["C", 0.3333, 0.6667, 0.425], ["C", 0.3333, 0.1667, 0.425], ["C", 0.5, 0.5, 0.425], ["C", 0.6667, 0.8333, 0.425], ["C", 0.5, 1.0, 0.425], ["C", 0.6667, 0.3333, 0.425], ["C", 0.8333, 0.6667, 0.425], ["C", 0.8333, 0.1667, 0.425], ["Si", 1.0, 0.5, 0.3831], ["Si", 0.1667, 0.8333, 0.3831], ["Si", 0.0, 0.0, 0.3831], ["Si", 0.1667, 0.3333, 0.3831], ["Si", 0.3333, 0.6667, 0.3831], ["Si", 0.3333, 0.1667, 0.3831], ["Si", 0.5, 0.5, 0.3831], ["Si", 0.6667, 0.8333, 0.3831], ["Si", 0.5, 1.0, 0.3831], ["Si", 0.6667, 0.3333, 0.3831], ["Si", 0.8333, 0.6667, 0.3831], ["Si", 0.8333, 0.1667, 0.3831], ["C", 0.1667, 0.6667, 0.3692], ["C", 0.3333, 0.0, 0.3692], ["C", 0.1667, 0.1667, 0.3692], ["C", 0.3333, 0.5, 0.3692], ["C", 0.5, 0.8333, 0.3692], ["C", 0.5, 0.3333, 0.3692], ["C", 0.6667, 0.6667, 0.3692], ["C", 0.8333, 0.0, 0.3692], ["C", 0.6667, 0.1667, 0.3692], ["C", 0.8333, 0.5, 0.3692], ["C", 0.0, 0.8333, 0.3692], ["C", 0.0, 0.3333, 0.3692], ["H", 0.1667, 0.6667, 0.3455], ["H", 0.3333, 0.0, 0.3455], ["H", 0.1667, 0.1667, 0.3455], ["H", 0.3333, 0.5, 0.3455], ["H", 0.5, 0.8333, 0.3455], ["H", 0.5, 0.3333, 0.3455], ["H", 0.6667, 0.6667, 0.3455], ["H", 0.8333, 0.0, 0.3455], ["H", 0.6667, 0.1667, 0.3455], ["H", 0.8333, 0.5, 0.3455], ["H", 0.0, 0.8333, 0.3455], ["H", 0.0, 0.3333, 0.3455], ["Si", 0.0012, 0.5051, 0.0008], ["Si", 0.1648, 0.831, 0.9991], ["Si", 0.0019, 0.9994, 0.0002], ["Si", 0.1646, 0.3356, 0.9978], ["Si", 0.3364, 0.6686, 0.0003], ["Si", 0.3338, 0.167, 0.0006], ["Si", 0.5018, 0.5041, 0.9993], ["Si", 0.6666, 0.8375, 1.0], ["Si", 0.5008, 0.0021, 0.0005], ["Si", 0.664, 0.3362, 0.9989], ["Si", 0.8321, 0.6675, 0.0015], ["Si", 0.833, 0.1673, 0.9998], ["C", 0.17, 0.6691, 0.0139], ["C", 0.3317, 0.9988, 0.0136], ["C", 0.1673, 0.1695, 0.0129], ["C", 0.3331, 0.4997, 0.013], ["C", 0.5008, 0.8362, 0.0142], ["C", 0.4993, 0.3358, 0.0133], ["C", 0.6661, 0.6702, 0.014], ["C", 0.8353, 0.0013, 0.0134], ["C", 0.6672, 0.1707, 0.0134], ["C", 0.8309, 0.4993, 0.0139], ["C", 0.0004, 0.8328, 0.0141], ["C", 0.9994, 0.3353, 0.0129], ["Si", 0.1677, 0.6676, 0.0556], ["Si", 0.3326, 0.999, 0.0555], ["Si", 0.1669, 0.1676, 0.0552], ["Si", 0.3331, 0.4994, 0.0551], ["Si", 0.5, 0.8338, 0.0557], ["Si", 0.4999, 0.3339, 0.0554], ["Si", 0.6662, 0.6675, 0.0557], ["Si", 0.8336, 0.9998, 0.0554], ["Si", 0.667, 0.1681, 0.0554], ["Si", 0.8322, 0.4988, 0.0557], ["Si", 0.0002, 0.8331, 0.0557], ["Si", 0.9999, 0.3335, 0.0551], ["C", 0.1667, 0.5, 0.0694], ["C", 0.3333, 0.8333, 0.0694], ["C", 0.1667, 1.0, 0.0694], ["C", 0.3333, 0.3333, 0.0694], ["C", 0.5, 0.6667, 0.0694], ["C", 0.5, 0.1667, 0.0694], ["C", 0.6667, 0.5, 0.0694], ["C", 0.8333, 0.8333, 0.0694], ["C", 0.6667, 1.0, 0.0694], ["C", 0.8333, 0.3333, 0.0694], ["C", 0.0, 0.6667, 0.0694], ["C", 0.0, 0.1667, 0.0694], ["Si", 0.1667, 0.5, 0.1113], ["Si", 0.3333, 0.8333, 0.1113], ["Si", 0.1667, 1.0, 0.1113], ["Si", 0.3333, 0.3333, 0.1113], ["Si", 0.5, 0.6667, 0.1113], ["Si", 0.5, 0.1667, 0.1113], ["Si", 0.6667, 0.5, 0.1113], ["Si", 0.8333, 0.8333, 0.1113], ["Si", 0.6667, 1.0, 0.1113], ["Si", 0.8333, 0.3333, 0.1113], ["Si", 0.0, 0.6667, 0.1113], ["Si", 0.0, 0.1667, 0.1113], ["C", 0.1667, 0.6667, 0.1252], ["C", 0.3333, 0.0, 0.1252], ["C", 0.1667, 0.1667, 0.1252], ["C", 0.3333, 0.5, 0.1252], ["C", 0.5, 0.8333, 0.1252], ["C", 0.5, 0.3333, 0.1252], ["C", 0.6667, 0.6667, 0.1252], ["C", 0.8333, 0.0, 0.1252], ["C", 0.6667, 0.1667, 0.1252], ["C", 0.8333, 0.5, 0.1252], ["C", 0.0, 0.8333, 0.1252], ["C", 0.0, 0.3333, 0.1252], ["Si", 0.1667, 0.6667, 0.167], ["Si", 0.3333, 0.0, 0.167], ["Si", 0.1667, 0.1667, 0.167], ["Si", 0.3333, 0.5, 0.167], ["Si", 0.5, 0.8333, 0.167], ["Si", 0.5, 0.3333, 0.167], ["Si", 0.6667, 0.6667, 0.167], ["Si", 0.8333, 0.0, 0.167], ["Si", 0.6667, 0.1667, 0.167], ["Si", 0.8333, 0.5, 0.167], ["Si", 0.0, 0.8333, 0.167], ["Si", 0.0, 0.3333, 0.167], ["C", 1.0, 0.5, 0.1807], ["C", 0.1667, 0.8333, 0.1807], ["C", 0.0, 0.0, 0.1807], ["C", 0.1667, 0.3333, 0.1807], ["C", 0.3333, 0.6667, 0.1807], ["C", 0.3333, 0.1667, 0.1807], ["C", 0.5, 0.5, 0.1807], ["C", 0.6667, 0.8333, 0.1807], ["C", 0.5, 1.0, 0.1807], ["C", 0.6667, 0.3333, 0.1807], ["C", 0.8333, 0.6667, 0.1807], ["C", 0.8333, 0.1667, 0.1807], ["Si", 1.0, 0.5, 0.2226], ["Si", 0.1667, 0.8333, 0.2226], ["Si", 0.0, 0.0, 0.2226], ["Si", 0.1667, 0.3333, 0.2226], ["Si", 0.3333, 0.6667, 0.2226], ["Si", 0.3333, 0.1667, 0.2226], ["Si", 0.5, 0.5, 0.2226], ["Si", 0.6667, 0.8333, 0.2226], ["Si", 0.5, 1.0, 0.2226], ["Si", 0.6667, 0.3333, 0.2226], ["Si", 0.8333, 0.6667, 0.2226], ["Si", 0.8333, 0.1667, 0.2226], ["C", 0.1667, 0.6667, 0.2365], ["C", 0.3333, 0.0, 0.2365], ["C", 0.1667, 0.1667, 0.2365], ["C", 0.3333, 0.5, 0.2365], ["C", 0.5, 0.8333, 0.2365], ["C", 0.5, 0.3333, 0.2365], ["C", 0.6667, 0.6667, 0.2365], ["C", 0.8333, 0.0, 0.2365], ["C", 0.6667, 0.1667, 0.2365], ["C", 0.8333, 0.5, 0.2365], ["C", 0.0, 0.8333, 0.2365], ["C", 0.0, 0.3333, 0.2365], ["H", 0.1667, 0.6667, 0.2602], ["H", 0.3333, 0.0, 0.2602], ["H", 0.1667, 0.1667, 0.2602], ["H", 0.3333, 0.5, 0.2602], ["H", 0.5, 0.8333, 0.2602], ["H", 0.5, 0.3333, 0.2602], ["H", 0.6667, 0.6667, 0.2602], ["H", 0.8333, 0.0, 0.2602], ["H", 0.6667, 0.1667, 0.2602], ["H", 0.8333, 0.5, 0.2602], ["H", 0.0, 0.8333, 0.2602], ["H", 0.0, 0.3333, 0.2602], ["O", 0.0239, 0.7619, 0.8329], ["O", 0.0084, 0.5349, 0.9657], ["Ta", 0.4275, 0.6577, 0.8365], ["Ta", 0.4936, 0.6817, 0.9352], ["Al", 0.9909, 0.441, 0.7618], ["Al", 0.4843, 0.1319, 0.7096], ["O", 0.0208, 0.9951, 0.9643], ["Al", 0.4263, 0.9657, 0.824], ["O", 0.2385, 0.733, 0.7367], ["O", 0.5155, 0.8555, 0.8282], ["O", 0.4337, 0.371, 0.8363], ["Ta", 0.1732, 0.0259, 0.6701], ["O", 0.6399, 0.1585, 0.9186], ["O", 0.8304, 0.0593, 0.9054], ["O", 0.0972, 0.8754, 0.9069], ["O", 0.8155, 0.179, 0.6426], ["O", 0.7927, 0.9412, 0.6952], ["O", 0.9487, 0.5413, 0.7365], ["O", 0.655, 0.1468, 0.6974], ["O", 0.0674, 0.4767, 0.9178], ["Ta", 0.1282, 0.4656, 0.6693], ["O", 0.5206, 0.5223, 0.9627], ["O", 0.6593, 0.3363, 0.8451], ["O", 0.3235, 0.9902, 0.6889], ["O", 0.8301, 0.1645, 0.8441], ["O", 0.0862, 0.3607, 0.7476], ["O", 0.0105, 0.8373, 0.6899], ["O", 0.8769, 0.5843, 0.9148], ["O", 0.3419, 0.9514, 0.8566], ["O", 0.3062, 0.1502, 0.6412], ["Al", 0.3561, 0.8734, 0.7589], ["O", 0.6626, 0.6762, 0.9195], ["O", 0.633, 0.457, 0.7876], ["Al", 0.2767, 0.9104, 0.8918], ["O", 0.8218, 0.6543, 0.9657], ["O", 0.7949, 0.4458, 0.685], ["Al", 0.9223, 0.1234, 0.8719], ["O", 0.4147, 0.0468, 0.744], ["O", 0.5177, 0.4813, 0.6424], ["O", 0.6892, 0.8241, 0.6422], ["O", 0.1732, 0.1799, 0.9186], ["O", 0.2926, 0.8975, 0.7949], ["O", 0.357, 0.0563, 0.9172], ["Ta", 0.3554, 0.8358, 0.6681], ["O", 0.3429, 0.1552, 0.964], ["Ta", 0.6323, 0.4519, 0.6736], ["O", 0.0963, 0.5819, 0.7877], ["O", 0.5016, 0.2986, 0.6978], ["O", 0.5128, 0.0178, 0.9644], ["O", 0.7509, 0.6472, 0.8426], ["O", 0.1895, 0.8541, 0.6424], ["O", 0.9658, 0.3337, 0.6883], ["O", 0.823, 0.1525, 0.9639], ["O", 0.3528, 0.1857, 0.7914], ["O", 0.3477, 0.5155, 0.9136], ["Ta", 0.0735, 0.7139, 0.7191], ["O", 0.4189, 0.5608, 0.8025], ["O", 0.8235, 0.6647, 0.6423], ["Ta", 0.8908, 0.8404, 0.8282], ["O", 0.6543, 0.8446, 0.9635], ["O", 0.5347, 0.8487, 0.9151], ["Ta", 0.1576, 0.364, 0.9183], ["O", 0.0774, 0.2843, 0.8811], ["Ta", 0.2106, 0.3161, 0.7279], ["Ta", 0.658, 0.9589, 0.7851], ["O", 0.853, 0.3174, 0.7858], ["Al", 0.6739, 0.9952, 0.7088], ["Ta", 0.4483, 0.3924, 0.7912], ["O", 0.2367, 0.7434, 0.9074], ["O", 0.724, 0.0278, 0.7479], ["Ta", 0.5984, 0.4696, 0.8588], ["O", 0.0011, 0.9819, 0.6438], ["O", 0.4848, 0.825, 0.7705], ["Ta", 0.1902, 0.0211, 0.7738], ["O", 0.0953, 0.8566, 0.7478], ["O", 0.6012, 0.093, 0.8059], ["O", 0.9398, 0.4639, 0.8382], ["O", 0.759, 0.8696, 0.8021], ["O", 0.1642, 0.6674, 0.6849], ["O", 0.6897, 0.639, 0.692], ["O", 0.6403, 0.3384, 0.9611], ["Ta", 0.0921, 0.6352, 0.8255], ["O", 0.3764, 0.3987, 0.7512], ["Ta", 0.7767, 0.2802, 0.8239], ["Ta", 0.8148, 0.8101, 0.6714], ["O", 0.1788, 0.1627, 0.6955], ["Ta", 0.1676, 0.0243, 0.9359], ["Ta", 0.698, 0.5346, 0.9343], ["O", 0.1575, 0.3403, 0.9617], ["Ta", 0.693, 0.0316, 0.933], ["O", 0.657, 0.3188, 0.6422], ["O", 0.3542, 0.6711, 0.9642], ["O", 0.3264, 0.6702, 0.6428], ["O", 0.9263, 0.9697, 0.8573], ["O", 0.5163, 0.6116, 0.8652], ["O", 0.008, 0.4955, 0.6404], ["Al", 0.7891, 0.2832, 0.6704], ["O", 0.1553, 0.8262, 0.962], ["O", 0.4912, 0.864, 0.697], ["O", 0.5859, 0.4168, 0.8995], ["O", 0.2621, 0.4573, 0.6975], ["Al", 0.5026, 0.1553, 0.9424], ["O", 0.1605, 0.3488, 0.6416], ["O", 0.0451, 0.9667, 0.8016], ["Ta", 0.0678, 0.6514, 0.9305], ["O", 0.1416, 0.1334, 0.7513], ["O", 0.4846, 0.9735, 0.6408], ["O", 0.243, 0.6264, 0.8465]]}, "definitions": "The barrier for holes is the channel's valence edge less the insulator's, and that for electrons is the insulator's conduction edge less the channel's. By our own rule, the glass's valence edge passes over one filled level for every 20 anions, which in oxides usually puts it 0.2 to 0.7 eV under the highest, and with nitrogen can put it further. Its conduction edge passes over up to as many empty levels that are spread over fewer than ten atoms.", "run_times": ["r²SCAN and HSE06 on the channel's crystal (8 atoms): 8 s on 16 vCPUs (Intel Xeon).", "melt, quench and vibrations of the glass with PET-MAD, 6 runs (96 atoms): 1,826 to 2,094 s each on 4 vCPUs (AMD EPYC).", "r²SCAN relaxation of the glass in the DFT code, 6 runs (96 atoms): 164 to 780 s each on 16 vCPUs (AMD EPYC).", "levels of the glass in the DFT code, once with HSE06 and twice with dielectric-dependent PBE0, 6 runs (96 atoms): 174 to 640 s each on 16 vCPUs (AMD EPYC, Intel Xeon).", "melt and quench of the insulator on the channel with PET-MAD, 10 runs (276 atoms): 611 to 3,280 s each on 16 vCPUs (AMD EPYC, Intel Xeon).", "r²SCAN relaxation of the stack in the DFT code, 10 runs (372 atoms): 207 to 531 s each on 16 vCPUs (AMD EPYC, Intel Xeon)."]}